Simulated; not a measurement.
{"formula": "NaErSe2", "space_group": "R-3m", "property": "infrared spectrum", "method": {"name": "r²SCAN, from the harmonic vibrations at Γ and the Born charges", "program": "our DFT code", "known_error": "In our tests of r²SCAN on 200 measured infrared and Raman lines of 41 crystals, half of the frequencies were within 1.6% and nine in ten within 7%, soft ones worst, but no intensity was compared with a measurement; none of those tests used our PAW files with 4f in the core."}, "notes": ["By symmetry, the optical modes are A1g + Eg, seen in Raman spectra alone; and 2A2u + 2Eu, seen in infrared spectra alone.", "Only a few kinds of bond are examined in naming a mode's motion, so it may also stretch others.", "The lines are at their harmonic, transverse frequencies. Stability away from Γ wasn't calculated. Intensities are areas, averaged over directions and for a mole of the formula as it's written. A relative one has the largest as 100, and is null where symmetry forbids the line. Brackets give the direction of the field that is absorbed. Only the main shares of the kinetic energy are given.", "The remaining notes are on the crystal's structure and ground state.", "Er is calculated as trivalent, with its 4f electrons held in the core, so their moment and levels are left out. Its PAW file is pslibrary's, regenerated with an added f projector that was set by agreement with VASP.", "The gap in r²SCAN is usually too narrow, but the 4f levels that are left out, above all Pr's and Tb's, can really lie inside a wide gap, and make the real one narrower still."], "structure": {"cell": {"a": 4.087, "c": 20.746}, "sites": [["Na", "3a", 0, 0, 0], ["Er", "3b", 0, 0, 0.5], ["Se", "6c", 0, 0, 0.2429]], "relaxed_in": "r²SCAN", "starting_structure": "a calculated one from the Materials Project"}, "values": {"infrared_active_lines": 4, "strongest_line_cm-1": 141, "its_intensity_km_per_mol": 539, "total_intensity_km_per_mol": 868, "highest_polar_longitudinal_frequency_cm-1": 222, "lines": [{"frequency_cm-1": 109, "symmetry": "Eu (⊥ c)", "relative_intensity": 21, "raman_active": false, "kinetic_energy": "Na 42%, Er 41%, Se 17%"}, {"frequency_cm-1": 132, "symmetry": "Eg", "relative_intensity": null, "raman_active": true, "kinetic_energy": "Se 100%"}, {"frequency_cm-1": 141, "symmetry": "Eu (⊥ c)", "relative_intensity": 100, "raman_active": false, "kinetic_energy": "Na 52%, Se 38%", "motion": "stretches Na–Se"}, {"frequency_cm-1": 158, "symmetry": "A2u (∥ c)", "relative_intensity": 41, "raman_active": false, "kinetic_energy": "Na 54%, Se 36%", "motion": "stretches Na–Se"}, {"frequency_cm-1": 170, "symmetry": "A1g", "relative_intensity": null, "raman_active": true, "kinetic_energy": "Se 100%"}, {"frequency_cm-1": 190, "symmetry": "A2u (∥ c)", "relative_intensity": 0, "raman_active": false, "kinetic_energy": "Er 42%, Na 39%, Se 18%"}]}, "ground_state": {"method": "r²SCAN", "program": "our DFT code", "energy_above_hull_meV_per_atom": 0, "magnetic_order_without_4f_moments": "none"}, "notes_on_the_results": {"notes": ["The Born charges, as means over directions and each element's atoms, are 1.27 for Na, 3.45 for Er and −2.36 for Se. A line's dipole needn't follow from the mean Born charges, since their principal values run from 1.07 to 1.67 for Na, from 1.91 to 4.22 for Er and from −2.64 to −1.79 for Se."]}, "run_times": {"this_property": ["Our DFT code, r²SCAN DFPT Γ-point phonons, permittivity and Born charges with their ground state (4 atoms, 108 k-points, 864-point k-mesh for the field's response in a reduced basis, 1,176-point k-mesh for the sum of the electric susceptibility): 4.3 min on 4 vCPUs (AMD EPYC)."]}}